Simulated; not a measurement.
{"formula": "Cu2HgI2Cl2", "space_group": "P2", "property": "electric field gradients and quadrupole couplings", "method": {"name": "r²SCAN+rVV10", "program": "dft", "known_error": "These runs use's own PAW data, which differ from the ground state's."}, "notes": ["The gradients are for atoms at rest. Vzz is the tensor's principal value of largest size. A coupling is the size of eQVzz/h, for the isotope's tabulated quadrupole moment Q (Stone, IAEA, INDC(NDS)-0833, 2021). A site's number counts its element's sites in the structure's order.", "Spin–orbit coupling is left out, which can move the gradients at and beside Hg and I. In our tests it moved some heavy elements' by next to nothing, and Bi's in Bi₂Se₃ by over half.", "We haven't compared a gradient at Hg with measurement, so the known error doesn't cover it.", "The remaining notes are on the crystal's structure and ground state.", "r²SCAN binds monovalent Cu in halides too weakly against divalent Cu and the metal, by 0.3 to 0.5 eV for each Cu atom in our tests against measurement. So it makes the real CuCl, CuBr and CuI unstable, and halides with less Cu too stable.", "r²SCAN+rVV10 puts Cu's and Ag's filled d levels too high, so such a compound's gap is typically 1 to 2 eV too narrow, and can close."], "values": {"sites": {"Cu1": {"Vzz_1e21_V_per_m2": -1.98, "asymmetry": 0.58, "isotope": "63Cu", "quadrupole_coupling_size_MHz": 10.5, "highest_NQR_line_MHz": 5.55}, "Cu2": {"Vzz_1e21_V_per_m2": -5.02, "asymmetry": 0.09, "isotope": "63Cu", "quadrupole_coupling_size_MHz": 26.7, "highest_NQR_line_MHz": 13.4}, "Hg": {"Vzz_1e21_V_per_m2": -27.8, "asymmetry": 0.19, "Vzz_axis": "at 22° to its shortest bond (to I)", "isotope": "201Hg", "quadrupole_coupling_size_MHz": 260, "highest_NQR_line_MHz": 131}, "I": {"Vzz_1e21_V_per_m2": 50.8, "asymmetry": 0.62, "isotope": "127I", "quadrupole_coupling_size_MHz": 845, "highest_NQR_line_MHz": 238}, "Cl": {"Vzz_1e21_V_per_m2": -8.25, "asymmetry": 0.33, "isotope": "35Cl", "quadrupole_coupling_size_MHz": 16.3, "highest_NQR_line_MHz": 8.29}}}, "structure": {"cell": {"a": 5.84, "b": 5.281, "c": 6.29, "beta": 95.84}, "sites": [["Cu", "1a", 0, 0, 0], ["Cu", "1c", 0.5, 0.6031, 0], ["Hg", "1b", 0, 0.4696, 0.5], ["I", "2e", 0.2959, 0.2788, 0.2328], ["Cl", "2e", 0.2284, 0.8084, 0.7733]], "relaxed_in": "r²SCAN+rVV10", "starting_structure": "a calculated one from the Open Quantum Materials Database"}, "ground_state": {"method": "r²SCAN+rVV10", "program": "dft", "energy_above_hull_meV_per_atom": 41, "magnetic_order": "none"}, "run_times": {"this_property": ["r²SCAN+rVV10 single point with electric field gradients (7 atoms, 200 k-points): 47 s on 4 vCPUs (Intel Xeon)."]}}